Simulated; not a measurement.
{"formula": "Y2CoGa8", "space_group": "P4/mmm", "property": "phonon spectrum", "method": {"name": "harmonic phonons by finite displacements in r²SCAN", "program": "The DFT code for the forces and phonopy 4.13 for the interpolation, with our own scripts for the force constants and sums", "known_error": "In our tests on crystals that r²SCAN makes metals without moments, the entropy at 298 K was typically 2% from the measured one and at worst 13% too low (13 crystals), the highest optical frequency at Γ, without any longitudinal shift, typically 4% and at worst 14% (14), and the zone's boundary wasn't tested."}, "notes": ["The force constants are from frozen waves at 7 distinct wavevectors, on a superlattice that is at least 11 Å across. The softest waves were calculated again with more k-points.", "The electrons are smeared by 0.15 eV, which weakens any anomaly that comes from the Fermi surface.", "The sums over the modes are given whether or not the crystal survives to each temperature, and leave out anharmonicity, thermal expansion and the electrons' part.", "The k-points can move a metal's low modes far: in our tests a denser mesh raised one by half in one metal, and made a large imaginary one real in another.", "An instability that the Fermi surface causes between the calculated wavevectors could be missed, as could a weak one to a uniform strain.", "The Debye temperature is that of a Debye spectrum with the same mean frequency, and can lie far from the usual one, which rests on the sound waves.", "The dispersion's lines are in the reciprocal axes of the conventional cell, and run from Γ up to the wave that doubles the primitive cell. A point with * is interpolated, which is least sure for the lowest branches, and can make a real mode imaginary.", "The remaining notes are on the crystal's structure and ground state.", "r²SCAN puts the magnetic metals Cr, Fe and Co too low in energy beside many of their compounds, so one that has been made can seem unstable, most of all where that element is among its competing phases."], "structure": {"cell": {"a": 4.206, "c": 11.024}, "sites": [["Y", "2g", 0, 0, 0.3055], ["Co", "1a", 0, 0, 0], ["Ga", "2e", 0, 0.5, 0.5], ["Ga", "2h", 0.5, 0.5, 0.3017], ["Ga", "4i", 0, 0.5, 0.1151]], "relaxed_in": "r²SCAN", "starting_structure": "a calculated one from the Materials Project"}, "values": {"has_imaginary_modes": false, "highest_frequency_cm-1": 255, "optical_frequencies_at_gamma_cm-1": [72, 72, 72, 72, 90, 91, 94, 94, 102, 102, 124, 129, 137, 137, 144, 146, 146, 158, 170, 170, 204, 215, 215, 215, 220, 220, 220, 242, 250, 250], "frequencies_at_zone_boundary_cm-1": {"M": [22, 49, 57, 64, 72, 79, 91, 91, 105, 114, 114, 114, 121, 128, 128, 129, 140, 141, 141, 158, 164, 181, 186, 191, 191, 214, 214, 222, 222, 234, 246, 249, 249], "A": [23, 43, 60, 61, 79, 79, 97, 97, 98, 103, 103, 120, 129, 132, 132, 134, 138, 141, 141, 146, 156, 165, 192, 192, 204, 211, 211, 219, 219, 231, 249, 252, 252], "Z": [38, 38, 43, 43, 65, 72, 84, 84, 90, 90, 94, 102, 106, 106, 128, 140, 140, 140, 142, 142, 173, 173, 182, 191, 210, 210, 214, 221, 222, 222, 242, 250, 250], "R": [65, 78, 79, 90, 91, 96, 97, 99, 109, 109, 110, 110, 119, 126, 126, 146, 147, 147, 150, 159, 165, 168, 178, 180, 182, 199, 207, 210, 214, 229, 230, 245, 251], "X": [68, 75, 80, 89, 90, 90, 91, 98, 109, 114, 114, 116, 118, 122, 135, 145, 146, 146, 153, 157, 159, 167, 170, 194, 196, 201, 201, 209, 212, 228, 230, 246, 251]}, "dispersion_cm-1": {"(ζ, 0, 0)": {"ζ = 0": [0, 0, 0, 72, 72, 72, 72, 90, 91, 94, 94, 102, 102, 124, 129, 137, 137, 144, 146, 146, 158, 170, 170, 204, 215, 215, 215, 220, 220, 220, 242, 250, 250], "ζ = 1/4*": [52, 58, 71, 74, 80, 82, 83, 93, 94, 106, 107, 109, 120, 126, 133, 133, 136, 144, 144, 152, 163, 166, 184, 195, 197, 205, 208, 210, 222, 227, 235, 248, 252], "ζ = 1/2": [68, 75, 80, 89, 90, 90, 91, 98, 109, 114, 114, 116, 118, 122, 135, 145, 146, 146, 153, 157, 159, 167, 170, 194, 196, 201, 201, 209, 212, 228, 230, 246, 251]}, "(ζ, ζ, 0)": {"ζ = 0": [0, 0, 0, 72, 72, 72, 72, 90, 91, 94, 94, 102, 102, 124, 129, 137, 137, 144, 146, 146, 158, 170, 170, 204, 215, 215, 215, 220, 220, 220, 242, 250, 250], "ζ = 1/4*": [58, 67, 69, 70, 74, 88, 91, 99, 99, 102, 103, 115, 123, 127, 141, 142, 144, 147, 152, 153, 155, 167, 181, 182, 194, 197, 201, 216, 225, 233, 235, 245, 255], "ζ = 1/2": [22, 49, 57, 64, 72, 79, 91, 91, 105, 114, 114, 114, 121, 128, 128, 129, 140, 141, 141, 158, 164, 181, 186, 191, 191, 214, 214, 222, 222, 234, 246, 249, 249]}, "(0, 0, ζ)": {"ζ = 0": [0, 0, 0, 72, 72, 72, 72, 90, 91, 94, 94, 102, 102, 124, 129, 137, 137, 144, 146, 146, 158, 170, 170, 204, 215, 215, 215, 220, 220, 220, 242, 250, 250], "ζ = 1/4*": [20, 20, 37, 58, 58, 81, 81, 84, 92, 92, 95, 104, 104, 114, 126, 138, 138, 142, 144, 144, 170, 172, 172, 200, 212, 212, 215, 220, 222, 222, 242, 250, 250], "ζ = 1/2": [38, 38, 43, 43, 65, 72, 84, 84, 90, 90, 94, 102, 106, 106, 128, 140, 140, 140, 142, 142, 173, 173, 182, 191, 210, 210, 214, 221, 222, 222, 242, 250, 250]}}, "density_of_states": {"bin_width_cm-1": 20, "percent_of_modes": [0, 1, 3, 10, 11, 11, 12, 13, 6, 9, 10, 7, 7]}, "mean_frequency_cm-1": 147, "mean_frequency_by_element_cm-1": {"Y": 168, "Co": 203, "Ga": 134}, "debye_temperature_of_the_mean_frequency_K": 281, "widest_gap_cm-1": 0, "zero_point_energy_meV_per_atom": 27.3, "vibrational_free_energy_meV_per_atom": {"50 K": 27, "100 K": 22, "200 K": 1, "298 K": -32, "600 K": -175, "1000 K": -424}, "vibrational_entropy_J_per_K_mol_atoms": {"50 K": 4.0, "100 K": 13.0, "200 K": 27.1, "298 K": 36.4, "600 K": 53.4, "1000 K": 66.0}, "isochoric_heat_capacity_J_per_K_mol_atoms": {"50 K": 8.5, "100 K": 17.3, "200 K": 22.5, "298 K": 23.8, "600 K": 24.6, "1000 K": 24.8}, "isochoric_specific_heat_at_298_K_J_per_g_K": 0.329, "mean_on_site_force_constant_N_per_m": {"Y": 160, "Co": 153, "Ga": 86}, "rms_displacement_along_one_axis_at_298_K_Å": {"Y": 0.07, "Co": 0.072, "Ga": 0.101}, "rms_displacement_along_one_axis_at_0_K_Å": {"Y": 0.036, "Co": 0.04, "Ga": 0.047}, "rms_displacement_by_axis_at_298_K_Å": {"Y": {"c": 0.07, "perpendicular to c": 0.069}, "Co": {"c": 0.076, "perpendicular to c": 0.07}, "Ga": {"c": 0.098, "perpendicular to c": 0.103}}}, "measured": ["Measured: Debye temperature 349 K (tetragonal, single crystal, calorimetric, heat capacity)."], "ground_state": {"method": "r²SCAN", "program": "dft", "energy_above_hull_meV_per_atom": 21, "magnetic_order": "none"}, "notes_on_the_results": {"notes": ["The zone's boundary is listed only where a wave doubles the cell. The softest mode there has 100% of its kinetic energy on Ga, and moves the atoms mostly perpendicular to c. Ga moves furthest.", "The spectrum has no gap wider than 6 cm⁻¹."]}, "run_times": {"this_property": ["r²SCAN single point (11 atoms, 576 k-points): 27 s on 4 vCPUs (AMD EPYC).", "r²SCAN single point, 51 runs: from 15 s (11 atoms, 1,152 k-points) to 3.6 min (44 atoms, 144 k-points) on 16 vCPUs (AMD EPYC), summing to 91 min.", "phonopy, phonon spectrum and thermal properties from given force constants (11 atoms): 2 s on 4 vCPUs (AMD EPYC).", "phonopy, phonon density of states from given force constants (11 atoms): 1 s on 4 vCPUs (AMD EPYC).", "phonopy, phonon dispersion from given force constants (11 atoms): 2 s on 4 vCPUs (AMD EPYC).", "Together these used 24 vCPU-hours."]}}